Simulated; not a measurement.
{"formula": "Ag3CuS2", "space_group": "I4_1/amd", "property": "a calculation that gave no result", "of": "the paramagnet's gap, local moments and mass enhancement, from its d electrons' repulsion", "method": {"name": "DFT+DMFT, starting from the crystal as relaxed in r²SCAN", "program": "Quantum ESPRESSO 7.5", "settings": {"double_counting": "fixed", "bands": "pbesol", "kelvin": 600, "anion_u": true}, "in_general": "Dynamical mean-field theory solves open d shells' density–density repulsion by quantum Monte Carlo, without magnetic order, spin–orbit coupling or correlations between atoms. It starts from DFT, with a fixed U lowering anions' p levels. U is from linear response (±0.5 eV), and J 70% of the atom's. Gaps are mostly within 1 eV of measurement (Fe₂O₃'s is nearly doubled), γ within about threefold. Some Mott insulators stay metallic. This calculation starts from PBEsol's bands. In our tests its gaps on r²SCAN's and PBEsol's bands differed by up to about 0.8 eV, either way. On r²SCAN's its γ was lower in 9 of 10 metals, typically by 15%, and so further below measurement in 8. On r²SCAN's bands over a third of the high-spin oxides of Mn, Fe and Co didn't settle, and so got no values. On PBEsol's, the fluoride MnF₂'s gap is 2 to 4 eV too narrow. Quantum ESPRESSO gives the bands and U. TRIQS gives the orbitals and lattice sums, and w2dynamics the Monte Carlo, which TRIQS repeats. Our own scripts run the loop, fit the self-energy, and derive gaps, masses and γ."}, "notes": ["Its times may leave out other runs that it had begun."], "structure": {"origin_choice": 2, "cell": {"a": 8.537, "c": 12.064}, "sites": [["Ag", "8c", 0, 0, 0], ["Ag", "16g", 0.3153, 0.5653, 0.875], ["Cu", "8e", 0, 0.25, 0.2245], ["S", "16h", 0, -0.0023, 0.2131]], "relaxed_in": "r²SCAN", "starting_structure": "a measured one from the Crystallography Open Database"}, "notes_on_the_results": {"notes": ["In PBEsol without spin, the d shells of Ag1, Ag2 and Cu have under 0.25 states in the nearest 1.5 eV of the filled bands or of the empty ones. That is this method's cut-off, so it finds no open shell to correlate."]}, "run_times": {"this_calculation": ["Quantum ESPRESSO, PBEsol ground state with its orbital projections (24 atoms): 41 s on 16 vCPUs (Intel Xeon)."]}}